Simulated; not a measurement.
{"formula": "AgSn2SbTe4", "space_group": "P2/m", "property": "electric field gradients and quadrupole couplings", "method": {"name": "r²SCAN+rVV10", "program": "dft", "known_error": "In our tests on 74 crystals, 83 quadrupole couplings of various elements lay typically 10% from the measured ones, and within 25% four times in five, though small ones can be far off."}, "notes": ["The gradients are for atoms at rest. Vzz is the tensor's principal value of largest size. A coupling is the size of eQVzz/h, for the isotope's tabulated quadrupole moment Q (Stone, IAEA, INDC(NDS)-0833, 2021). A site's number counts its element's sites in the structure's order.", "Spin–orbit coupling is left out, which can move the gradients at and beside Sn, Sb and Te. In our tests it moved some heavy elements' by next to nothing, and Bi's in Bi₂Se₃ by over half.", "The remaining notes are on the crystal's structure and ground state.", "r²SCAN+rVV10 puts Cu's and Ag's filled d levels too high, so such a compound's gap is typically 0.6 to 1.1 eV too narrow, and can close."], "caution": "Some of these results are doubtful; see the notes after them.", "structure": {"cell": {"a": 7.521, "b": 4.426, "c": 7.526, "beta": 109.57}, "sites": [["Ag", "1a", 0, 0, 0], ["Sn", "1e", 0.5, 0.5, 0], ["Sn", "1g", 0.5, 0, 0.5], ["Sb", "1f", 0, 0.5, 0.5], ["Te", "2m", 0.2415, 0, 0.7556], ["Te", "2n", 0.2386, 0.5, 0.2412]], "relaxed_in": "r²SCAN+rVV10", "starting_structure": "a calculated one from the Alexandria database"}, "values": {"sites": {"Ag": {"Vzz_1e21_V_per_m2": 0.32, "asymmetry": 0.87}, "Sn1": {"Vzz_1e21_V_per_m2": null}, "Sn2": {"Vzz_1e21_V_per_m2": 1.39, "asymmetry": 0.37}, "Sb": {"Vzz_1e21_V_per_m2": -1.48, "asymmetry": 0.2, "Vzz_axis": "at 67° to its shortest bond (to Te)", "isotope": "121Sb", "quadrupole_coupling_size_MHz": 19.4, "highest_NQR_line_MHz": 5.78}, "Te1": {"Vzz_1e21_V_per_m2": -16.9, "asymmetry": 0.15}, "Te2": {"Vzz_1e21_V_per_m2": 18.3, "asymmetry": 0.07}}}, "ground_state": {"method": "r²SCAN+rVV10", "program": "dft", "energy_above_hull_meV_per_atom": 31, "magnetic_order": "none"}, "notes_on_the_results": {"notes": ["In 10²¹ V/m², Vzz comes out as −0.23 (asymmetry 0.20) at Sn1. That isn't given as a value, since it changes much with the k-points.", "At Sb, a coarser mesh of k-points changes the gradient by 10%.", "By Löwdin's projections, Sb's p orbital along the axis of Vzz holds 0.95 electrons, and the two across it 0.93 each on average. These counts move charge from anions to cations, so they compare only between sites with like neighbours, and to about 0.03 electron. In our tests an imbalance of under 0.2 electron followed the gradient poorly.", "At Ag, Sn2, Te1 and Te2, a coarser mesh of k-points may change the gradient by up to a quarter, or by 0.04 × 10²¹ V/m² where it is small.", "Where the asymmetry is near 1, Vzz's sign and axis say little."]}, "run_times": {"this_property": ["r²SCAN+rVV10 single point with electric field gradients, 2 runs (8 atoms): 24 s (864 k-points) and 46 s (1,760 k-points) on 16 vCPUs (AMD EPYC).", "r²SCAN+rVV10 single point (8 atoms, 384 k-points): 16 s on 16 vCPUs (AMD EPYC).", "Together these used 23 vCPU-minutes."]}}